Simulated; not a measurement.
{"formula": "FeZrTaO6", "space_group": "P4_2nm", "property": "band gap", "method": {"name": "HSE06, without phonons or spin–orbit coupling, but for the values that name the coupling", "program": "dft", "known_error": "In our tests on 44 magnetic insulators of 3d metals, HSE06 missed the measured gap, mostly an edge of absorption, by 0.7 eV on average, and was usually too wide."}, "notes": ["Whether the gap is direct is judged in the zone of the magnetic cell, which is twice as large as the crystal's primitive cell and folds its bands.", "Excitations within a partly filled d shell can absorb light far below this gap.", "That is with the moments along c, and is only an estimate, since a magnet's band edges may be other states in the two methods.", "The remaining notes are on the crystal's structure and ground state.", "r²SCAN+U can choose the wrong magnetic order, or give one to a crystal that really has none."], "values": {"band_gap_eV": 3.6, "gap_type": "indirect", "least_direct_gap_eV": 3.66, "band_gap_with_spin_orbit_eV": 3.59, "sizes_of_the_largest_moments_within_atomic_spheres_μB": {"Fe": 4.09}}, "structure": {"cell": {"a": 4.749, "c": 9.354}, "sites": [["Fe", "2a", 0, 0, 0], ["Zr", "2a", 0, 0, 0.3316], ["Ta", "2a", 0, 0, 0.666], ["O", "4c", 0.1894, 0.1894, 0.8307], ["O", "4c", 0.1964, 0.1964, 0.5092], ["O", "4c", 0.2026, 0.2026, 0.1631]], "relaxed_in": "r²SCAN+U (U = 2.5 eV on Fe)", "starting_structure": "a calculated one from the Alexandria database"}, "ground_state": {"method": "r²SCAN+U", "program": "dft", "energy_above_hull_meV_per_atom": 41, "band_gap_eV": 2.57, "band_gap_with_spin_orbit_eV": 2.55, "magnetic_order": "antiferromagnetic"}, "notes_on_the_results": {"notes": ["The gap with spin–orbit coupling is HSE06's, less the 0.01 eV that the coupling takes from the gap in r²SCAN+U on this structure."]}, "run_times": {"this_property": ["HSE06 single point with band energies (36 atoms, 45 k-points, bands at 7 k-points, spin-polarised): 4.0 min on 32 vCPUs (Intel Xeon)."]}}